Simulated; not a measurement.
{"formula": "Cr23C6", "space_group": "Fm-3m", "property": "phonon spectrum", "method": {"name": "harmonic phonons by finite displacements in r²SCAN", "program": "The DFT code for the forces and phonopy 4.13 for the interpolation, with our own scripts for the force constants and sums", "known_error": "In our tests on crystals that r²SCAN makes magnetic metals, the highest optical frequency at Γ, without any longitudinal shift, was typically 4% from the measured one and at worst 19% (12 crystals), but it gave a stable ferromagnet (hcp Co) a large imaginary mode in two programs."}, "notes": ["The force constants are from frozen waves at 8 distinct wavevectors, on a superlattice that is at least 15 Å across.", "The k-mesh stands for a supercell 40 Å across, and not the 48 or more that we aim at in a metal, to keep within our limits on one calculation's memory and time.", "Its magnetic state has less symmetry than its space group, as has any distortion that comes with it, which can split modes, and where it makes two kinds of one named point, the softer is listed.", "The electrons are smeared by 0.15 eV, which weakens any anomaly that comes from the Fermi surface.", "The sums over the modes are given whether or not the crystal survives to each temperature, and leave out anharmonicity, thermal expansion, the electrons' part and the spins' part.", "The forces are those of its calculated ferrimagnetic order at 0 K.", "The k-points can move a metal's low modes far: in our tests a denser mesh raised one by half in one metal, and made a large imaginary one real in another.", "An instability that the Fermi surface causes between the calculated wavevectors could be missed, as could a weak one to a uniform strain.", "The Debye temperature is that of a Debye spectrum with the same mean frequency, and can lie far from the usual one, which rests on the sound waves.", "The dispersion's lines are in the reciprocal axes of the conventional cell, and run from Γ up to the wave that doubles the primitive cell. A point with * is interpolated, which is least sure for the lowest branches, and can make a real mode imaginary. The moments make some equivalent directions unlike. Each line is only one of those, and its indices don't say which.", "The remaining notes are on the crystal's structure and ground state.", "r²SCAN puts the magnetic metals Cr, Fe and Co too low in energy beside many of their compounds, so one that has been made can seem unstable, most of all where that element is among its competing phases.", "r²SCAN can give a metal moments that are too large, or that the real one lacks, and can choose the wrong order."], "caution": "The crystal's structure or ground state is in some doubt; see the notes after the results.", "structure": {"cell": {"a": 10.715}, "sites": [["Cr", "4a", 0, 0, 0], ["Cr", "8c", 0.25, 0.25, 0.25], ["Cr", "32f", 0.3824, 0.3824, 0.3824], ["Cr", "48h", 0, 0.17, 0.17], ["C", "24e", 0.2733, 0, 0]], "relaxed_in": "r²SCAN", "starting_structure": "a measured one from the Crystallography Open Database"}, "values": {"has_imaginary_modes": false, "highest_frequency_cm-1": 599, "optical_frequencies_at_gamma_cm-1": [137, 139, 150, 155, 159, 165, 172, 178, 183, 184, 188, 190, 196, 197, 199, 202, 204, 206, 208, 209, 212, 214, 219, 222, 223, 226, 227, 230, 234, 236, 244, 245, 248, 249, 250, 256, 260, 264, 265, 268, 268, 272, 274, 276, 278, 280, 282, 285, 287, 288, 289, 293, 297, 299, 300, 305, 306, 310, 316, 320, 322, 324, 327, 331, 344, 350, 442, 475, 487, 500, 507, 526, 557, 565, 569, 572, 575, 579, 581, 585, 586, 592, 595, 595], "frequencies_at_zone_boundary_cm-1": {"L": [102, 108, 110, 114, 140, 143, 149, 151, 162, 167, 172, 180, 183, 186, 187, 187, 190, 193, 198, 198, 200, 203, 207, 211, 213, 216, 224, 227, 231, 233, 234, 236, 238, 239, 243, 245, 247, 251, 252, 254, 259, 260, 263, 266, 267, 272, 273, 274, 276, 278, 279, 281, 285, 288, 289, 293, 296, 303, 307, 309, 312, 313, 315, 317, 326, 334, 339, 346, 347, 459, 476, 496, 504, 511, 521, 556, 566, 567, 572, 575, 577, 580, 585, 586, 588, 592, 598], "X": [114, 116, 128, 129, 135, 139, 152, 155, 158, 161, 163, 165, 174, 179, 180, 183, 191, 191, 195, 198, 204, 210, 212, 215, 217, 221, 223, 224, 225, 230, 231, 232, 236, 238, 244, 244, 246, 250, 253, 254, 256, 257, 261, 262, 266, 267, 269, 271, 272, 275, 276, 278, 281, 288, 292, 295, 303, 304, 310, 311, 316, 319, 320, 324, 326, 329, 336, 338, 363, 467, 482, 492, 508, 512, 518, 558, 566, 567, 569, 574, 575, 578, 582, 584, 590, 594, 596]}, "dispersion_cm-1": {"(ζ, 0, 0)": {"ζ = 0": [0, 0, 0, 137, 139, 150, 155, 159, 165, 172, 178, 183, 184, 188, 190, 196, 197, 199, 202, 204, 206, 208, 209, 212, 214, 219, 222, 223, 226, 227, 230, 234, 236, 244, 245, 248, 249, 250, 257, 260, 264, 265, 268, 268, 272, 274, 276, 278, 279, 282, 285, 287, 288, 289, 293, 297, 299, 300, 305, 306, 310, 316, 320, 322, 324, 327, 331, 344, 350, 442, 475, 487, 500, 507, 526, 557, 565, 569, 572, 575, 579, 581, 585, 586, 593, 595, 595], "ζ = 1/2*": [68, 70, 93, 137, 139, 145, 151, 155, 163, 167, 173, 176, 179, 184, 185, 188, 193, 196, 199, 202, 205, 207, 212, 216, 217, 220, 224, 226, 227, 231, 234, 235, 237, 240, 244, 247, 248, 251, 253, 256, 257, 261, 263, 266, 269, 270, 273, 274, 277, 279, 282, 282, 287, 290, 293, 294, 297, 302, 303, 308, 312, 316, 321, 325, 325, 328, 332, 342, 356, 456, 481, 489, 502, 504, 525, 556, 565, 570, 571, 577, 579, 581, 583, 585, 591, 594, 595], "ζ = 1": [117, 122, 129, 130, 137, 145, 152, 153, 156, 159, 162, 166, 175, 179, 182, 188, 190, 193, 197, 199, 204, 208, 212, 213, 217, 219, 224, 225, 227, 232, 234, 236, 238, 239, 241, 243, 246, 250, 252, 253, 255, 257, 261, 262, 265, 268, 269, 273, 275, 276, 279, 280, 285, 287, 289, 292, 297, 303, 308, 310, 313, 318, 322, 324, 326, 328, 333, 339, 362, 476, 483, 491, 498, 505, 525, 556, 564, 570, 572, 575, 578, 580, 582, 585, 588, 592, 593]}, "(ζ, ζ, 0)": {"ζ = 0": [0, 0, 0, 137, 139, 150, 155, 159, 165, 172, 178, 183, 184, 188, 190, 196, 197, 199, 202, 204, 206, 208, 209, 212, 214, 219, 222, 223, 226, 227, 230, 234, 236, 244, 245, 248, 249, 250, 257, 260, 264, 265, 268, 268, 272, 274, 276, 278, 279, 282, 285, 287, 288, 289, 293, 297, 299, 300, 305, 306, 310, 316, 320, 322, 324, 327, 331, 344, 350, 442, 475, 487, 500, 507, 526, 557, 565, 569, 572, 575, 579, 581, 585, 586, 593, 595, 595], "ζ = 1/2*": [88, 96, 126, 131, 134, 141, 145, 147, 154, 165, 169, 176, 178, 185, 189, 190, 193, 197, 199, 201, 202, 206, 209, 213, 217, 218, 223, 226, 228, 231, 233, 236, 237, 239, 242, 245, 247, 249, 253, 256, 258, 260, 262, 265, 267, 269, 272, 273, 275, 277, 280, 282, 284, 287, 290, 293, 295, 301, 304, 308, 312, 316, 319, 323, 326, 331, 339, 347, 353, 460, 480, 495, 504, 506, 523, 556, 564, 568, 572, 574, 577, 581, 583, 587, 590, 591, 597], "ζ = 1": [114, 116, 128, 129, 135, 139, 152, 155, 158, 161, 163, 165, 174, 179, 180, 183, 191, 191, 195, 198, 204, 210, 212, 215, 217, 221, 223, 224, 225, 230, 231, 232, 236, 238, 244, 244, 246, 250, 253, 254, 256, 257, 261, 262, 266, 267, 269, 271, 272, 275, 276, 278, 281, 288, 292, 295, 303, 304, 310, 311, 316, 319, 320, 324, 326, 329, 336, 338, 363, 467, 482, 492, 508, 512, 518, 558, 566, 567, 569, 574, 575, 578, 582, 584, 590, 594, 596]}, "(ζ, ζ, ζ)": {"ζ = 0": [0, 0, 0, 137, 139, 150, 155, 159, 165, 172, 178, 183, 184, 188, 190, 196, 197, 199, 202, 204, 206, 208, 209, 212, 214, 219, 222, 223, 226, 227, 230, 234, 236, 244, 245, 248, 249, 250, 257, 260, 264, 265, 268, 268, 272, 274, 276, 278, 279, 282, 285, 287, 288, 289, 293, 297, 299, 300, 305, 306, 310, 316, 320, 322, 324, 327, 331, 344, 350, 442, 475, 487, 500, 507, 526, 557, 565, 569, 572, 575, 579, 581, 585, 586, 593, 595, 595], "ζ = 1/4*": [55, 59, 86, 136, 140, 148, 151, 152, 157, 166, 179, 182, 184, 187, 189, 191, 194, 197, 198, 200, 206, 207, 208, 212, 215, 217, 223, 225, 228, 232, 235, 236, 240, 242, 243, 246, 248, 250, 252, 253, 260, 263, 266, 267, 270, 272, 273, 276, 277, 279, 280, 285, 286, 288, 295, 299, 301, 303, 306, 307, 309, 313, 318, 318, 325, 329, 336, 343, 350, 451, 476, 491, 504, 506, 524, 557, 565, 568, 571, 576, 578, 581, 583, 586, 591, 593, 597], "ζ = 1/2": [102, 108, 110, 114, 140, 143, 149, 151, 162, 167, 172, 180, 183, 186, 187, 187, 190, 193, 198, 198, 200, 203, 207, 211, 213, 216, 224, 227, 231, 233, 234, 236, 238, 239, 243, 245, 247, 251, 252, 254, 259, 260, 263, 266, 267, 272, 273, 274, 276, 278, 279, 281, 285, 288, 289, 293, 296, 303, 307, 309, 312, 313, 315, 317, 326, 334, 339, 346, 347, 459, 476, 496, 504, 511, 521, 556, 566, 567, 572, 575, 577, 580, 585, 586, 588, 592, 598]}}, "density_of_states": {"bin_width_cm-1": 40, "percent_of_modes": [0, 1, 2, 8, 12, 17, 20, 14, 7, 0, 0, 2, 4, 2, 13]}, "mean_frequency_cm-1": 302, "mean_frequency_by_element_cm-1": {"Cr": 246, "C": 517}, "debye_temperature_of_the_mean_frequency_K": 580, "widest_gap_cm-1": 79, "branch_groups": [{"branches": 69, "range_cm-1": [0, 363], "kinetic_energy_percent": {"Cr": 97}}, {"branches": 6, "range_cm-1": [442, 526], "kinetic_energy_percent": {"C": 87, "Cr": 13}}, {"branches": 12, "range_cm-1": [556, 599], "kinetic_energy_percent": {"C": 90}}], "zero_point_energy_meV_per_atom": 56.2, "vibrational_free_energy_meV_per_atom": {"50 K": 56, "100 K": 55, "200 K": 46, "298 K": 29, "600 K": -62, "1000 K": -239}, "vibrational_entropy_J_per_K_mol_atoms": {"50 K": 0.6, "100 K": 3.9, "200 K": 12.9, "298 K": 20.5, "600 K": 36.1, "1000 K": 48.5}, "isochoric_heat_capacity_J_per_K_mol_atoms": {"50 K": 1.9, "100 K": 8.6, "200 K": 17.1, "298 K": 20.6, "600 K": 23.7, "1000 K": 24.5}, "isochoric_specific_heat_at_298_K_J_per_g_K": 0.471, "mean_on_site_force_constant_N_per_m": {"Cr": 205, "C": 197}, "rms_displacement_along_one_axis_at_298_K_Å": {"Cr": 0.06, "C": 0.068}, "rms_displacement_along_one_axis_at_0_K_Å": {"Cr": 0.038, "C": 0.055}}, "measured": ["Measured: heat capacity 149.2 cal/(mol K) (293 K).", "Measured: heat capacity 629 J/(mol K) (298.15 K, low-temperature calorimetry).", "Measured: heat capacity 21.53 J/(K·mol of atoms) (293 K).", "Measured: standard entropy 609.44 J/(mol K) (298 K).", "Measured: standard entropy 145 cal/(mol K) (298 K).", "Measured: standard entropy 613.6 J/(mol K) (D8_4 (listed as Cr4C), 298 K)."], "ground_state": {"method": "r²SCAN", "program": "dft", "energy_above_hull_meV_per_atom": 95, "magnetic_order": "ferrimagnetic", "kind_of_order_is_decided_in_this_method": false}, "notes_on_the_results": {"notes": ["The zone's boundary is listed only where a wave doubles the cell. The softest mode there has 98% of its kinetic energy on Cr, and moves the atoms mostly across the wavevector. Cr moves furthest.", "The remaining notes are on the crystal's structure and ground state.", "The magnetic order is undecided, since most of the net moment is that of Cr spins, alone or in chains or layers, on which the other spins' couplings largely cancel, and no order was obtained that differs only in that these alternate.", "In its magnetic order, a distortion strains the crystal by up to 0.3% and shifts atoms by up to 0.07 Å, which is averaged out in the structure that is given."]}, "run_times": {"this_property": ["r²SCAN single point, 784 runs (spin-polarised): from 2.6 min (29 atoms, 192 k-points) to 32 min (58 atoms, 96 k-points) on 16 vCPUs, summing to 123 h.", "phonopy, phonon spectrum and thermal properties from given force constants (29 atoms): 7 s on 4 vCPUs (Intel Xeon).", "phonopy, phonon density of states from given force constants (29 atoms): 3 s on 4 vCPUs (Intel Xeon).", "phonopy, phonon dispersion from given force constants (29 atoms): 2 s on 4 vCPUs (Intel Xeon).", "Together these used 1974 vCPU-hours."]}}